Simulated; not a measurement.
{"formula": "Nb5N6", "space_group": "P6_3/mcm", "property": "dilute substitutional solute", "of": {"solute": "Rh"}, "method": {"name": "r²SCAN supercell, relaxed in a fixed cell and corrected for its strain", "program": "dft", "known_error": "In pure non-magnetic metals, plain r²SCAN missed 22 measured heats of solution by 0.13 eV on average and up to 0.5, 32 changes of volume by 0.6 Å³ and up to 3.8, with transition metals' the worst, and 18 bindings with a vacancy by 0.07 eV and up to 0.2, and all three heats at saturation were 0.3 to 0.7 eV too high; no compound was checked."}, "notes": ["One atom of Rh took the place of one of Nb or N in a supercell of 88 atoms that repeats every 10.4 Å, and the atoms were relaxed in the fixed cell. Each of three unlike sites was calculated.", "No site between the atoms was calculated. Each relaxation kept its starting symmetry, so a lower form with less would have been missed. Zero-point motion and the entropy of vibrations are left out.", "An element's sites are numbered in the order in which the structure lists them."], "structure": {"cell": {"a": 5.21, "c": 10.405}, "sites": [["Nb", "4d", "1/3", "2/3", 0], ["Nb", "6g", 0.3244, 0, 0.25], ["N", "12k", 0.3414, 0, 0.6221]], "relaxed_in": "r²SCAN", "starting_structure": "a measured one from the Crystallography Open Database"}, "values": {"replaces": "Nb", "site": ["Nb", "4d", "1/3", "2/3", 0], "heat_of_solution_from_its_element_eV": 1.66, "chemical_potential_of_the_replaced_atom_for_that_heat_from_its_element_eV": -1.92, "heat_of_solution_at_saturation_eV": 1.79, "change_of_volume_Å3_per_solute_atom": 1.1, "solute_moment_μB": 1.1}, "ground_state": {"method": "r²SCAN", "program": "dft", "energy_above_hull_meV_per_atom": 0, "magnetic_order": "none"}, "notes_on_the_results": {"notes": ["Its heat of solution on Nb1 is 1.66 eV, counted from fcc Rh (space group Fm-3m). By these energies the host can't form from its gas at 1000 K and 1 bar, so that is in the growth that needs the least of it, with a chemical potential, counted from the element at 0 K, of −1.92 eV for Nb, in equilibrium with solid NbN (structure by analogy). It would be 2.72 eV on N and 2.85 eV on Nb2. At saturation the heat on Nb1 is 1.79 eV, with chemical potentials, counted from the elements at 0 K, of −0.13 eV for Rh and −1.92 eV for Nb, in equilibrium with solid NbN (structure by analogy) and solid NbRh₃ from the Materials Project. That heat depends on how stable solid NbN really is, for which only a predicted structure was used. The higher that is, the less dissolves.", "Relaxing moves the nearest atoms: 6 N by 0.08 Å outwards on average. By the cell's stress and the host's bulk modulus, each atom of Rh would swell the crystal by 1.1 Å³, or 10% of a mean atom's volume. The Rh has a moment of 1.05 μB. A real solute's may fluctuate or be screened, which this calculation can't show, and its size and heat depend on it. The cell has a net moment of 1.52 μB, along the solute's."]}, "run_times": {"this_property": ["Choice of a supercell: 2 s on 16 vCPUs (AMD EPYC).", "r²SCAN single point (22 atoms, 864 k-points): 47 s on 4 vCPUs (Intel Xeon Platinum 8488C).", "r²SCAN single point, 8 runs: from 14 s (22 atoms, 864 k-points) to 9.7 min (88 atoms, 6×6×6 k-mesh, spin-polarised) on 16 vCPUs (AMD EPYC), summing to 30 min.", "r²SCAN relaxation in a fixed cell, 7 runs (88 atoms, 3×3×3 k-mesh): from 74 s (5 steps) to 4.9 min (spin-polarised, 7 steps) on 16 vCPUs (AMD EPYC), summing to 19 min.", "Together these used 13 vCPU-hours.", "Its runs, timed or not, include those on the perfect crystal, but not any shared ones behind its elements' energies and its competing phases."]}}